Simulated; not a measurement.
{"formula": "Ca3N2", "space_group": "Ia-3", "property": "relaxed structure and formation energy", "method": {"name": "r²SCAN", "program": "dft", "known_error": "On compounds other than oxides and halides in our tests, it missed measured formation enthalpies by 0.06 eV per atom and volumes by 1.6% on average. Its competing phases and elements may have used any of our builds. Put on one zero, their energies agreed within 0.13 meV per atom in nine of ten, but about one magnetic run in fifty ended in another state."}, "notes": ["A learned potential took the relaxation's first steps, and DFT finished it. No distortion of lower symmetry was looked for, except any that an order of spins or orbitals brings, so the crystal may be unstable against one.", "The hull is built from a list of measured and predicted phases of these elements, in the same method. Most of those were relaxed by a learned potential and then loosely by DFT, which in a few left the potential's cell as it was.", "A label such as N1 counts that element's sites, in the structure's order.", "The formation energy is relative to fcc Ca and N₂ molecules.", "The gap in r²SCAN is typically 20 to 30% too narrow, by our tests."], "structure": {"cell": {"a": 11.402}, "sites": [["Ca", "48e", 0.096, 0.1396, 0.6326], ["N", "8a", 0, 0, 0], ["N", "24d", 0.2893, 0, 0.25]], "relaxed_in": "r²SCAN", "before_relaxation": {"source": "a calculated one from the Materials Project", "space_group": "Ia-3", "cell": {"a": 11.434}, "sites": [["Ca", "48e", 0.0958, 0.1397, 0.6327], ["N", "8a", 0, 0, 0], ["N", "24d", 0.2896, 0, 0.25]]}}, "values": {"formation_energy_eV_per_atom": -0.953, "energy_above_hull_meV_per_atom": 0, "cohesive_energy_eV_per_atom": 4.12, "band_gap_eV": 1.54, "gap_is_direct": false, "least_direct_gap_eV": 1.57, "density_g_per_cm3": 2.66, "volume_Å3_per_atom": 18.53, "magnetic_order": "none", "dimensions_of_bonding": 3, "is_polar": false, "nearest_neighbours_Å": {"Ca–N": 2.44}, "neighbours": {"Ca": "4 N (1 at 2.44, 2 at 2.45 and 1 at 2.46 Å) [CaN₄, with angles of 99, 100, 126 and 127°]", "N1": "6 Ca at 2.45 Å", "N2": "6 Ca (2 at 2.44, 2 at 2.45 and 2 at 2.46 Å)"}, "shortest_distances_of_other_pairs_Å": {"Ca–Ca": 3.13}, "lowest_mixture_of_other_formulas": [{"formula": "Ca8N5", "space_group": "F-43m", "share_of_atoms": 0.867, "formation_energy_eV_per_atom": -0.895, "structure_is_from": "Alexandria"}, {"formula": "CaN", "space_group": "C2/m", "share_of_atoms": 0.133, "formation_energy_eV_per_atom": -0.856, "structure_is_by_analogy": true}], "energy_above_that_mixture_meV_per_atom": -63}, "measured": ["The measured enthalpy of formation is −0.911 eV per atom, by oxide melt drop solution calorimetry, taken here to be of the form with space group Ia-3 (McHale et al., Chemistry of Materials, 1997).", "A measured enthalpy of formation is usually for about 298 K, and from the elements in their standard states. It includes zero-point motion and the heat that the compound and its elements take up from 0 K, which a calculated formation energy leaves out.", "Measured: band gap 1.55 eV (α, anti-bixbyite).", "Measured: density 2.63 g/cm³ (given as specific gravity).", "Measured: density 2.63 g/cm³ (cubic, X-ray).", "Measured: formation enthalpy -439 kJ/mol (by oxide melt drop solution calorimetry).", "Measured: formation enthalpy -0.893 eV/atom (298 K).", "Measured: formation enthalpy -431 kJ/mol (single crystal, 298 K)."], "notes_on_the_results": {"notes": ["Through its 4 N, Ca shares edges with 4 Ca, and corners with 12 Ca (Ca–N–Ca 86 to 180°).", "Another structure of this formula, one from the Materials Project in space group R-3c, lies 17 meV per atom above the crystal.", "The relaxed crystal is itself among the listed phases, one from the Materials Project, and the Materials Project or the COD lists a sample in its space group.", "No moments survive from a start with parallel spins.", "The band gap is indirect, from H to Γ. The least direct gap lies at Γ."]}, "run_times": {"relaxation_and_ground_state": ["The learned potential PET-MAD, first guess at the structure, which DFT may not use (40 atoms): 12 s on 4 vCPUs (Intel Xeon).", "r²SCAN single point, 2 runs (40 atoms): 10 s (4×4×4 k-mesh) and 11 s (3×3×3 k-mesh, spin-polarised) on 16 vCPUs (AMD EPYC).", "r²SCAN relaxation (40 atoms, 3×3×3 k-mesh, 4 steps): 8 s on 16 vCPUs (AMD EPYC).", "r²SCAN single point with band energies, 2 runs (40 atoms, 3×3×3 k-mesh): 8 s (bands at 14 k-points) and 13 s (bands at 25 k-points) on 16 vCPUs (AMD EPYC).", "Together these used 14 vCPU-minutes."]}}